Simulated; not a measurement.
{"formula": "BaSi4O9", "space_group": "P-6c2", "property": "point defect", "of": {"defect": "Al on Si's site", "site": ["Si", "2c", "1/3", "2/3", 0]}, "method": {"name": "r²SCAN supercell at one k-point, searched from several starting structures in PBEsol, corrected for its size, and set against HSE06's band edges, with the energies of the states that are stable or nearly so from a larger supercell of 224 atoms", "program": "VASP 6.6.1, with our DFT code for the band edges and the permittivity, and pydefect 0.10.1 for the correction", "known_error": "Twenty-four acceptors' levels were 0.26 eV from measured ones on average, and mostly too deep, and localised holes were up to 0.8 eV too deep; formation energies were 0.5 eV off for Schottky and Frenkel pairs, nearly all in halides, and a like calculation of neutral oxygen vacancies was 0.8 eV off; those tests had no larger supercell, with which 21 acceptors' error fell from 0.22 to 0.16 eV."}, "notes": ["Only the nearest neighbours are listed, so longer bonds may be left out. An element's sites are numbered in the order in which the structure lists them. HSE06 often makes so wide a gap too narrow, by a few tenths of an eV or, in the widest, by over 2 eV, so levels may lie further from one edge or both than is given, and one just inside the true gap may be missed. The edges' error also passes into the formation energies of charged states, and of those with a shallow or localised carrier.", "The remaining notes are on the crystal's structure and ground state.", "The gap in r²SCAN is typically 20 to 30% too narrow, by our tests."], "caution": "Some of these results are doubtful; see the notes after them.", "structure": {"cell": {"a": 6.511, "c": 9.376}, "sites": [["Ba", "2a", 0, 0, 0], ["Si", "2c", "1/3", "2/3", 0], ["Si", "6k", 0.4544, 0.0328, 0.25], ["O", "6k", 0.4024, 0.2567, 0.25], ["O", "12l", 0.1102, 0.4395, 0.107]], "relaxed_in": "r²SCAN", "starting_structure": "a calculated one from the Materials Project"}, "values": {"host_band_gap_eV": 6.19, "stable_charges": [0, -1], "further_charges_may_be_stable": true, "transition_levels": [{"charges": "0/-1", "above_valence_band_eV": 1.49, "below_conduction_band_eV": 4.7, "kind": "hole localised at the defect"}], "formation_energy_with_fermi_level_at_valence_band_top_eV": {"0": 1.38, "-1": 2.86}, "formation_energy_with_fermi_level_in_mid_gap_eV": -0.23, "growth_for_these_energies": {"favours_the_defect": "most", "chemical_potentials_from_elements_at_0_K_eV": {"Al": -6.95, "Si": -6.86}, "in_equilibrium_with": ["the phases into which the crystal would decompose, in its place", "O₂ gas at 1000 K and 1 bar", "solid BaAl₂Si₂O₈ from the Materials Project"]}, "unpaired_electrons": {"0": 1, "-1": 0}, "capture_of_a_carrier": {"charge_before": 0, "captures": "electron", "zero_phonon_line_eV": 4.7, "relaxation_energy_eV": 1.28, "mean_phonon_energy_meV": 85, "huang_rhys_factor": 15.1, "classical_barrier_to_nonradiative_capture_eV": 2.28, "emission_peak_if_radiative_eV": 3.42, "emission_width_at_300_K_eV": 0.81}}, "ground_state": {"method": "r²SCAN", "program": "our DFT code", "energy_above_hull_meV_per_atom": 9, "magnetic_order": "none"}, "notes_on_the_results": {"notes": ["Charges from +1 to −1 were calculated, in a supercell of 84 atoms whose images lie 11.3 Å apart. There, at one mean-value k-point, away from Γ, VASP relaxed 25 defect structures with PBEsol, and then, with r²SCAN, the best at each charge that the defect held. A relaxation stops, often at its first step in the second functional, once it is predicted to gain under 4 meV more in the first or 8 meV in the second, and that gain is counted. One that runs out of steps may have up to 50 meV left. The size correction (after Kumagai and Oba) uses a static permittivity of 7.6 to 8.3 by axis. Each of two sites of Si had its own search through the charges. The numbers here are for the site Si1, on which the defect costs least in r²SCAN, to within 0.05 eV, at a charge of 0.", "Aligned by the mean electrostatic potential, HSE06's valence-band top lies 0.87 eV below r²SCAN's, and its conduction-band bottom 0.32 eV above r²SCAN's, whose gap is 5.00 eV with the supercell's settings. Unless it is said below, a deep level stays put while those edges move, so its depth changes by that edge's shift.", "With r²SCAN, VASP also relaxed the states that are stable or nearly so in a larger supercell, of 224 atoms whose images lie 14.7 Å apart, and corrected them likewise. That changed their energies by −0.01 eV at 0 with the hole trapped and −0.02 eV at −1. The results include those changes, while the structures, the relaxation that follows a capture and any other state's energy are the first cell's. Counting from the valence-band top, the first cell alone gave (0/−1) at 1.50 eV.", "At the level (0/−1) the hole is localised on a single O (one with 1 Al, 1 Ba and 1 Si neighbours). Its energy is taken from the orbital that it empties, in the distorted cell with that orbital filled, since r²SCAN would spread it out, and moves with the valence-band top from r²SCAN to HSE06. It isn't known whether the defect can turn positive, since no starting structure put a second hole into the first one's distortion.", "At a charge of −1, it has 6 O at 1.87 Å, where Si had 6 O at 1.78 Å. At a charge of 0 the defect has the localised hole. 69% of its orbital is on one O, with 18% in all on two more O nearby. The first O's bond to Si, of 1.58 Å, lengthens by 0.07 Å, its bond to Al, of 1.87 Å, lengthens by 0.07 Å, and its bond to Ba, of 2.67 Å, lengthens by 0.21 Å.", "These energies put the crystal 9 meV per atom above its competing phases of other formulas, which is within the functional's error, so it is taken as level with them, which narrows the chemical potentials' range or fixes them.", "At a charge of 0 the defect can capture an electron from the conduction-band bottom, which frees 4.70 eV. The atoms then move, by 2.5 amu^½ Å in mass-weighted distance, and give 1.28 eV to phonons, so the emission peaks at 3.42 eV. Of that relaxation, 0.44 eV is the correction for the cell's size, mostly for the ions' polarisation beyond it. The motion and its forces are only those within the cell. By the forces that set off that motion, the phonons' mean energy is 85 meV, and so the Huang–Rhys factor is 15. That makes the band 0.78 eV wide at half its height in the cold, and 0.81 eV at 300 K. The two states' parabolas cross 2.3 eV up, which is the classical barrier to capture without light. Any error in HSE06's gap passes into these energies. Stiff modes rule the phonons' mean energy, so the Huang–Rhys factor is a lower bound. In our tests in GaN, this method's emission peaks were 0.15 to 0.9 eV too low.", "The levels on the other site are only for information, and are from r²SCAN's energies in the first supercell, counted from HSE06's valence-band top. On Si2 it costs 0.60 eV more in mid-gap, and has (0/−1) at 1.85 eV.", "These further numbers aren't settled. A state at a charge of +1 isn't counted, since this method can't put a further, loosely held hole on the same footing as the trapped first one. If it is counted, then by r²SCAN's own states, at +1, 0 and −1, without the trapped one, (+1/−1) lies 0.48 eV above the valence-band top. A carrier in a wide orbital is counted from its band edge there, and moves with it from r²SCAN to HSE06. The energy of so spread a hole depends on the cell. At its one k-point, the perfect crystal's highest filled level lies 0.02 eV below the valence-band top.", "By this method a hole also traps itself in the perfect crystal, by 0.69 eV, so no more than the rest of its depth binds it to the defect.", "O₂ is taken as no richer than at 1000 K and 1 bar, and all else is at 0 K. With the Fermi level less than 3.33 eV below the conduction-band bottom its energy is below zero, so it would form until it had pushed the Fermi level back."]}, "run_times": {"this_property": ["Our DFT code, r²SCAN single point (28 atoms, 48 k-points): 16 s on 4 vCPUs (Intel Xeon 6975P-C).", "Our DFT code, HSE06 single point with band energies (28 atoms, 18 k-points, bands at 2 k-points): 70 s on 16 vCPUs (AMD EPYC).", "Our DFT code, r²SCAN single point with band energies (28 atoms, 75 k-points, bands at 4 k-points): 17 s on 4 vCPUs (AMD EPYC).", "Our DFT code, r²SCAN DFPT Γ-point phonons, permittivity and Born charges with their ground state (28 atoms, 48 k-points, further k-points of its own for the field's response): 5 s on one H100 GPU.", "pydefect, finite-size charge corrections, 35 runs: 2 to 3 s each on 4 vCPUs, summing to 73 s.", "Its runs, timed or not, include those on the perfect crystal, and any on an element, but not those behind its hull of competing phases."]}}